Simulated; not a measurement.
{"material": "amorphous Hf₄₈Nb₂₂La₂₀Ti₁₀ oxide", "nominal_atomic_percent": {"Hf": 15.95, "La": 6.64, "Nb": 7.31, "O": 66.78, "Ti": 3.32}, "how_its_cells_were_made": "The learned potential PET-MAD-S 1.6 cooled 6 melts of about 100 atoms (starting temperature 3900 to 4500 K) at 87 to 99 K/ps, with its pressure corrected to DFT's, to 45% of their starting temperature, and then to 300 K in a few ps. VASP, in r²SCAN+rVV10 without spin, then relaxed each glass's atoms and volume at 0 K. Springs kept the hot anions from pairing. So fast a quench leaves more disorder than a real glass has, and the composition may really crystallise or unmix.", "cell": "Number 2 of 6. One cell's values scatter about the glass's.", "atoms_in_the_cell": {"Hf": 16, "La": 6, "Nb": 8, "O": 67, "Ti": 3}, "structure": {"method": "A learned potential's quench, last relaxed in r²SCAN+rVV10 by our DFT code.", "cubic_cell_side_angstrom": 10.991, "positions_angstrom": {"Hf": [[4.71, 6.81, 7.28], [1.5, 1.26, 7.32], [4.5, 4.8, 9.82], [5.45, 1.61, 8.06], [5.59, 6.13, 1.81], [1.96, 6.56, 5.3], [9.55, 6.16, 5.58], [0.49, 7.95, 2.78], [7.2, 9.89, 0.21], [6.92, 2.76, 0.16], [7.82, 4.95, 8.46], [8.22, 0.44, 3.66], [8.15, 4.04, 2.8], [9.27, 7.93, 8.93], [2.41, 4.7, 2.23], [7.12, 9.64, 6.25]], "La": [[0.16, 3.04, 4.36], [1.63, 6.85, 10.55], [9.24, 0.48, 8.7], [10.6, 3.14, 0.17], [3.76, 3.58, 5.42], [3.82, 9.1, 2.7]], "Nb": [[0.05, 10.59, 4.81], [8.82, 6.65, 0.78], [1.08, 4.32, 8.01], [7.63, 8.24, 3.19], [0.95, 10.52, 10.74], [1.68, 9.02, 7.8], [4.91, 1.9, 2.68], [3.87, 0.1, 5.74]], "O": [[8.16, 2.58, 4.26], [5.55, 3.12, 9.39], [7.91, 0.58, 5.67], [0.67, 10.67, 8.8], [9.39, 4.95, 1.27], [2.7, 9.04, 9.73], [5.95, 8.12, 6.71], [0.03, 7.16, 4.65], [3.97, 9.5, 4.97], [5.03, 9.94, 0.6], [0.29, 5.01, 9.57], [1.45, 3.13, 6.41], [10.51, 0.62, 0.02], [10.24, 7.38, 10.86], [2.79, 10.55, 7.41], [3.91, 5.85, 5.75], [8.65, 9.38, 7.55], [0.6, 2.52, 8.74], [3.01, 4.79, 0.22], [2.35, 7.59, 3.71], [7.49, 1.67, 7.87], [1.19, 6.34, 1.75], [8.15, 7.42, 4.88], [3.64, 1.88, 7.15], [9.48, 9.7, 4.47], [1.1, 9.8, 3.49], [3.78, 0.47, 2.16], [10.71, 0.88, 6.44], [4.71, 1.38, 4.6], [7.26, 0.84, 10.58], [2.25, 0.79, 10.99], [5.9, 5.37, 8.07], [4.26, 7.47, 0.79], [3.45, 3.09, 3.1], [8.07, 9.95, 2.09], [8.14, 6.44, 9.89], [2.87, 4.64, 8.31], [6.0, 5.04, 0.09], [10.26, 0.99, 3.65], [8.87, 6.49, 7.51], [7.25, 7.83, 1.03], [6.92, 9.74, 4.26], [9.54, 4.77, 4.19], [2.02, 0.75, 5.27], [4.12, 5.55, 2.86], [0.46, 5.57, 6.66], [0.29, 8.0, 8.66], [0.7, 9.32, 6.27], [6.21, 3.61, 2.28], [6.17, 8.79, 9.67], [5.78, 7.82, 3.07], [2.71, 7.59, 7.1], [4.92, 2.14, 0.64], [0.82, 3.39, 2.1], [6.55, 1.01, 2.66], [1.12, 9.05, 0.96], [8.83, 9.55, 10.11], [4.57, 0.46, 9.44], [9.49, 7.68, 2.38], [8.31, 3.56, 9.85], [1.82, 4.85, 4.29], [8.55, 2.61, 1.42], [5.55, 10.86, 6.83], [4.14, 6.82, 9.29], [7.49, 5.98, 2.62], [8.61, 4.01, 6.79], [5.97, 2.98, 6.32]], "Ti": [[4.11, 0.57, 0.15], [4.53, 8.49, 10.26], [7.66, 2.49, 6.13]]}}, "density": {"method": "The volume that VASP's r²SCAN+rVV10 gave after the learned potential's quench.", "known_error": "It was 4% from the measured density (root mean square) in 45 oxide glasses and dense films.", "g_per_cm3": 7.06}, "thermal_conductivity": {"method": "Calculated by the harmonic theory of Allen and Feldman, in r²SCAN+rVV10 without spin, by our plane-wave PAW DFT code. That relaxed the cell's atoms again at its volume, to 0.003 eV/Å, and found its force constants by perturbation theory, at 500 eV and Γ. They were interpolated to 4×4×4 wavevectors, with the long-ranged forces of the Born charges. A mode's diffusivity sums its couplings to the others by the heat flux, and we gave that sum's delta function a Gaussian's standard deviation of 1.1 meV, which is four spacings of the lower half of the modes. The modes have Bose–Einstein statistics, and the structure is frozen at every temperature. Anharmonicity, the long free paths of sound waves, any electrons' heat and a film's interfaces are left out.", "known_error": "It usually reads low, and it failed its check on films. For about 55 bulk oxide glasses at room temperature, it gave a median 0.8 of the measured value, and 0.65 to 1.1 for eight in ten. About a quarter of those were measured as diffusivities, which we multiplied by our own heat capacities. For 19 oxide and nitride films the median was 0.8 too, but that range was 0.5 to 1.6, and it predicted the changes between one laboratory's films no better than assuming none. In–Zn and In–Ga–Zn oxides read 0.45 to 0.75, and no oxide of Hf or Zr could be checked. Other temperatures are nearly unchecked, and the cold values can be much lower still, as Si₃N₄'s was at 100 K.", "cautions": ["Some of these results are doubtful; see the notes after them."], "at_300_k_w_per_m_k": 0.806, "along_x_y_and_z_at_300_k_w_per_m_k": [0.762, 0.826, 0.831], "by_temperature_w_per_m_k": {"100 K": 0.402, "150 K": 0.55, "200 K": 0.663, "250 K": 0.746, "300 K": 0.806, "400 K": 0.883, "500 K": 0.927, "600 K": 0.953}, "notes_on_the_results": {"cautions": ["In this cell, some interpolated modes away from Γ are imaginary, and are left out."]}}, "dielectric_response": {"method": "Perturbation theory in r²SCAN+rVV10 by our DFT code, on a shifted 2×2×2 mesh, with the ions' part from the harmonic modes at Γ. One soft mode can dominate that part in a cell.", "known_error": "These weren't themselves checked against measurements. In 356 oxide cells both constants were a median 2% above those of a method in VASP, whose static constant erred by about 25% against measured oxides. That one was 1.6 to 1.8 times too high for five of nine films with much La or Zr, and only 0.4 to 0.6 of the four highest measured constants, those of Nb₂O₅, SrTa₂O₆, LaLuO₃ and a bismuth borate.", "electronic_dielectric_constant": 4.49, "static_dielectric_constant": 23.9, "mean_born_charges_e": {"Hf": 5.13, "La": 4.43, "Nb": 5.82, "O": -2.52, "Ti": 4.47}}, "run_times": ["r²SCAN+rVV10 relaxation, perturbation theory with a field and Allen–Feldman sums in our DFT code (100 atoms): 817 s on 16 vCPUs (AMD EPYC)."]}